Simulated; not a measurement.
{"formula": "Li4Ra3As4", "space_group": "Immm", "property": "refractive index and optical absorption", "method": {"name": "r²SCAN+rVV10 by independent particles, moved to HSE06's gap, without excitons, local fields, phonons or spin–orbit coupling", "program": "dft", "known_error": "In our tests on 54 crystals with direct gaps over 1.2 eV, it missed the refractive index measured below the gap by 3% on average, while Abbe numbers were about a quarter too high, and absorption near the edge was often only half the measured."}, "notes": ["Coordinates of k are in the reciprocal axes of the conventional cell.", "The remaining notes are on the crystal's structure and ground state.", "Nearly all the compounds of Ra from which the hull is built are copies of like elements' compounds, so a missing competing phase is likelier than usual."], "caution": "Some of these results are doubtful; see the notes after them.", "values": {"refractive_index_at_long_wavelengths": 2.89, "electronic_permittivity": 8.33, "refractive_index_at_589_nm": 3.26, "refractive_index_at_589_nm_by_polarisation": {"along a": 3.29, "along b": 3.28, "along c": 3.22}, "birefringence_at_long_wavelengths": 0.129, "birefringence_at_589_nm": 0.07, "abbe_number": null, "onset_of_direct_absorption_at_1_per_μm_eV": 1.6, "onset_above_band_gap_eV": 0.94, "onset_of_direct_absorption_at_10_per_μm_eV": 2.72, "direct_absorption_at_589_nm_per_μm": 7.2, "efficiency_of_an_ideal_solar_cell_0.5_μm_thick_by_direct_absorption_percent": 13.7}, "structure": {"cell": {"a": 4.808, "b": 7.289, "c": 16.117}, "sites": [["Li", "8l", 0, 0.306, 0.3206], ["Ra", "2a", 0, 0, 0], ["Ra", "4j", 0.5, 0, 0.3689], ["As", "4h", 0, 0.1714, 0.5], ["As", "4i", 0, 0, 0.2129]], "relaxed_in": "r²SCAN+rVV10", "starting_structure": "a guess, made by putting other elements into another crystal's structure, with its cell estimated from like compounds, by learned potentials and a fit to DFT's volumes"}, "ground_state": {"method": "r²SCAN+rVV10", "program": "dft", "energy_above_hull_meV_per_atom": 11, "magnetic_order": "none"}, "notes_on_the_results": {"notes": ["Every transition is moved up by 0.35 eV, which makes the least direct gap 0.73 eV, as in HSE06. The band gap in HSE06 is 0.65 eV, and without phonons nothing is absorbed between the two.", "The transition across r²SCAN+rVV10's least direct gap, at a point near k = (0, 0.49, 0), is weak: its Kane energy 2|p|²/m is 0.07 eV, as a mean over polarisations (0.21 along a, 0.00 along b and 0.00 along c). The first transition at that point whose mean Kane energy is 1 eV or more lies 2.07 eV higher.", "Direct absorption that is under 1 per μm, but can still matter in a thick piece, begins at the least direct gap of 0.73 eV.", "Some polarisation reaches 1 per μm at 0.76 eV, and each has done so by 1.14 eV. But they don't all reach it at once until 1.69 eV. By axis, it is first reached at 0.76 eV along a, 1.13 eV along b and 0.97 eV along c.", "Up to 8 eV, the mean ε₂, smoothed by 0.1 eV, has a peak of 14 at 4.1 eV.", "Light of 589 nm lies above the direct gap, so the index there is the real part of a complex one, which we haven't tested and which can change fast with the wavelength. The mean index rises by 0.1110 from 656 to 486 nm, for an Abbe number of 20.3, which doesn't count, since the crystal absorbs at or near those wavelengths.", "Sunlight (AM1.5G) offers 61.1 mA/cm² above the band gap of 0.65 eV, of which a film 500 nm thick on a mirror, with no reflection at its front, absorbs 40.4 by direct transitions. With only the radiative loss of a perfect absorber with that gap, a film's efficiency would be 13.7%.", "Spin–orbit coupling, which is left out, narrows the least direct gap by 0.06 eV, and may move the onsets by as much.", "The onsets share the error of HSE06's gap. In our tests on 27 semiconductors to which it gave under 1 eV, HSE06 missed the measured gap by 0.2 eV on average.", "The remaining notes are on the crystal's structure and ground state.", "In r²SCAN+rVV10, a gap as narrow as this crystal's is often half the real one, or less."]}, "run_times": {"this_property": ["HSE06 single point with band energies (11 atoms, 48 k-points, bands at 3 k-points): 47 s on 32 vCPUs (Intel Xeon).", "r²SCAN+rVV10 single point with independent-particle optics, 2 runs (11 atoms, 135 k-points): 65 s (1 k-point for the optics, 30 empty bands) and 18 min (67 empty bands, k·p interpolation between the k-points) on 4 vCPUs (Intel Xeon).", "Together these used 1.7 vCPU-hours."]}}